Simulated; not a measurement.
{"formula": "CdTe", "space_group": "F-43m", "property": "a dopant's or impurity's charge states, levels and formation energy", "of": {"defect": "interstitial C"}, "series": ["Guests between the atoms in CdTe (F-43m)", "C between the atoms in different crystals"], "results": {"r²SCAN+rVV10": {"method": {"name": "r²SCAN+rVV10 supercell at one k-point, searched from several starting structures in PBEsol, corrected for its size, and set against HSE06's band edges, with the energies of the states that are stable or nearly so from a larger supercell of 128 atoms at four k-points", "program": "VASP 6.6.1 for the supercells and the alignment of the band edges, and our DFT code for the host's permittivities, gap in HSE06 and competing phases, with our own scripts for the search, the relaxations and the size correction", "known_error": "As it's run here, against 10 measured levels of interstitials (all in Si or Ge), this method was 0.08 eV off on average, or 7% of the gap (18% at worst), where guessing mid-gap is 27% off. Any that it didn't find in the gap (2) count as at its edge. That passed our mark. The tests of the method as it's run here weren't blind: the calculation, and our rules for which values count, were refined after results on those cases had been seen, though nothing was fitted to them. Formation energies were checked only for 8 interstitial 3d metals in Si, and were 0.43 eV (16%) from measured ones on average, and mostly too low.", "formation_energies": "They are VASP's, all shifted by under 0.01 eV, which is our DFT code's difference from it on single points at a charge of 0, each with its own elements. That is because VASP's PAW files here are lighter."}, "values": {"host_band_gap_in_HSE06_eV": 1.57, "stable_charges": [2, 1, 0, -1], "transition_levels": [{"charges": "+2/+1", "above_valence_band_eV": 0.12, "below_conduction_band_eV": 1.46}, {"charges": "+1/0", "above_valence_band_eV": 0.69, "below_conduction_band_eV": 0.88}, {"charges": "0/-1", "above_valence_band_eV": 1.46, "below_conduction_band_eV": 0.12}], "formation_energy_with_fermi_level_at_valence_band_top_eV": {"+4": 4.99, "+3": 4.65, "+2": 4.64, "+1": 4.76, "0": 5.45, "-1": 6.91, "-2": 8.62}, "formation_energy_with_fermi_level_in_mid_gap_eV": 5.45, "growth_for_these_energies": {"favours_the_defect": "most", "chemical_potentials_from_elements_at_0_K_eV": {"C": 0.0}, "in_equilibrium_with": ["elemental C"]}, "unpaired_electrons": {"+2": 0, "+1": 1, "0": null, "-1": 1}, "capture_of_a_carrier": {"charge_before": 1, "captures": "electron", "zero_phonon_line_eV": 0.88, "relaxation_energy_eV": 1.06, "mean_phonon_energy_meV": null, "huang_rhys_factor": null, "classical_barrier_to_nonradiative_capture_eV": null, "emission_peak_if_radiative_eV": null, "emission_width_at_300_K_eV": null}}, "bader_charges": {"method": "Bader's partition of r²SCAN+rVV10's density in our DFT code, on VASP's structures and spins, in units of e. They are usually much smaller than formal charges.", "by_the_cell's_charge": {"+2": {"guest": -0.88, "nearest_neighbours": [{"element": "Cd", "count": 1, "mean_charge": 0.69, "in_the_perfect_crystal": 0.61}, {"element": "Te", "count": 2, "mean_charge": 0.08, "in_the_perfect_crystal": -0.61}]}, "+1": {"guest": -0.92, "nearest_neighbours": [{"element": "Cd", "count": 1, "mean_charge": 0.66, "in_the_perfect_crystal": 0.61}, {"element": "Te", "count": 2, "mean_charge": -0.01, "in_the_perfect_crystal": -0.61}]}, "0": {"guest": -0.92, "nearest_neighbours": [{"element": "Cd", "count": 2, "mean_charge": 0.71, "in_the_perfect_crystal": 0.61}, {"element": "Te", "count": 1, "mean_charge": 0.06, "in_the_perfect_crystal": -0.61}]}, "−1": {"guest": -1.12, "nearest_neighbours": [{"element": "Cd", "count": 3, "mean_charge": 0.68, "in_the_perfect_crystal": 0.61}, {"element": "Te", "count": 1, "mean_charge": 0.02, "in_the_perfect_crystal": -0.61}]}}}, "second_code": {"method": "Our DFT code repeated the stable states in r²SCAN+rVV10 as single points on VASP's structures and spins, with its own PAW files and its own energies of the elements. It then searched each for a lower electronic state, with the spin free and the atoms held. The structures, the band edges, any change in a larger supercell and any hydrogen-like estimate are taken from the first calculation, so those aren't checked.", "levels_above_valence_band": {"(+2/+1)": {"VASP_eV": 0.12, "dft_eV": 0.14, "difference_as_percent_of_the_gap": 1.9}, "(+1/0)": {"VASP_eV": 0.69, "dft_eV": 0.69, "difference_as_percent_of_the_gap": -0.2}, "(0/−1)": {"VASP_eV": 1.46, "dft_eV": 1.45, "difference_as_percent_of_the_gap": -0.4}}, "formation_energy_from_the_elements_in_mid_gap": {"VASP_eV": 5.46, "dft_eV": 5.45, "difference_as_percent": -0.1}, "search_by_charge": {"+2": "It found no state more than 0.05 eV lower.", "+1": "It found no state more than 0.05 eV lower.", "0": "It found no state more than 0.05 eV lower.", "−1": "It found no state more than 0.05 eV lower."}}, "g0w0": {"method": "Our DFT code ran G₀W₀ from r²SCAN, without spin–orbit coupling, on the host's own cell, with a k-mesh of 4×4×4, and on the defect's closed shells, with the supercell's 54 sites and one k-point. A closed shell's quasiparticle gives the level with the atoms held, and our own code corrects that for the cell's size, taking its charge as a point. VASP's energy of the relaxation that follows is added where an electron leaves, and subtracted where one arrives. A level that takes several electrons at once is the mean of its steps. These levels weren't converged in the cell's size or checked against measurements, and a d or f level can depend strongly on the functional from which G₀W₀ starts.", "host's_gap_eV": 1.75, "levels": {"(+2/+1)": {"r²SCAN+rVV10's_level_as_percent_of_HSE06's_gap": 7, "G₀W₀'s_level_above_its_valence_band_eV": 0.42, "as_percent_of_its_gap": 24, "steps": [{"from_charge": 2, "to_charge": 1, "G₀W₀'s_level_with_the_atoms_held_eV": 0.74, "r²SCAN+rVV10's_relaxation_energy_eV": 0.22, "further_fall_to_the_orientation_as_found_eV": 0.13, "note": "That relaxation is to the final state as relaxed again from its copy nearest the initial structure. The further fall is probably an artefact of this supercell and its k-point. It enters the level as a relaxation does, since the larger supercell's change counts from the orientation as found.", "change_in_a_larger_supercell_eV": 0.04}]}}}}, "HSE06": {"method": {"name": "HSE06 supercell at one k-point, with the atoms relaxed from where r²SCAN+rVV10 left them after a search in PBEsol, and corrected for its size, with r²SCAN+rVV10's changes of energy in a larger supercell of 128 atoms at four k-points", "program": "Our DFT code, after the semilocal runs in VASP 6.6.1, with our own scripts for the search, the relaxations and the size correction", "known_error": "As it's run here, against 9 measured levels of interstitials (all in Si or Ge), this method was 0.13 eV off on average, or 12% of the gap (28% at worst), where guessing mid-gap is 26% off. Any that it didn't find in the gap (2) count as at its edge. That missed our pass mark, since it lacked over a fifth of the levels. It gave no value for 1 more. The tests of the method as it's run here weren't blind: the calculation, and our rules for which values count, were refined after results on those cases had been seen, though nothing was fitted to them."}, "values": {"host_band_gap_eV": 1.58, "stable_charges": [3, 1, 0, -1], "further_charges_may_be_stable": true, "transition_levels": [{"charges": "+3/+1", "above_valence_band_eV": 0.16, "below_conduction_band_eV": 1.42}, {"charges": "+1/0", "above_valence_band_eV": 0.79, "below_conduction_band_eV": 0.79}, {"charges": "0/-1", "above_valence_band_eV": 1.51, "below_conduction_band_eV": 0.06}], "capture_of_a_carrier": {"check_of_the_relaxation_energy": {"method": "r²SCAN+rVV10 in VASP, on its own structures, corrected for each cell's size", "in_the_first_supercell_at_one_k_point_eV": 0.45, "in_128_atoms_with_four_k_points_eV": 0.4}, "charge_before": 0, "captures": "hole", "zero_phonon_line_eV": 0.79, "relaxation_energy_eV": 0.6, "mean_phonon_energy_meV": null, "huang_rhys_factor": null, "classical_barrier_to_nonradiative_capture_eV": null, "emission_peak_if_radiative_eV": null, "emission_width_at_300_K_eV": null}}}, "DD-RSH-CAM": {"method": {"name": "DD-RSH-CAM supercell at one k-point, with the atoms relaxed from where r²SCAN+rVV10 left them after a search in PBEsol, and corrected for its size, with r²SCAN+rVV10's changes of energy in a larger supercell of 128 atoms at four k-points", "program": "Our DFT code, after the semilocal runs in VASP 6.6.1, with our own scripts for the search, the relaxations and the size correction", "known_error": "As it's run here, against 9 measured levels of interstitials (all in Si or Ge), this method was 0.23 eV off on average, or 20% of the gap (54% at worst), and mostly too high, where guessing mid-gap is 26% off. Any that it didn't find in the gap (2) count as at its edge. That missed our pass mark, since it lacked over a fifth of the levels. It gave no value for 1 more. The tests of the method as it's run here weren't blind: the calculation, and our rules for which values count, were refined after results on those cases had been seen, though nothing was fitted to them."}, "values": {"host_band_gap_eV": 1.96, "stable_charges": [3, 1, 0, -1], "further_charges_may_be_stable": true, "transition_levels": [{"charges": "+3/+1", "above_valence_band_eV": 0.27, "below_conduction_band_eV": 1.69}, {"charges": "+1/0", "above_valence_band_eV": 0.98, "below_conduction_band_eV": 0.99}, {"charges": "0/-1", "above_valence_band_eV": 1.76, "below_conduction_band_eV": 0.2}], "capture_of_a_carrier": {"charge_before": 1, "captures": "electron", "zero_phonon_line_eV": 0.99, "relaxation_energy_eV": 1.11, "mean_phonon_energy_meV": null, "huang_rhys_factor": null, "classical_barrier_to_nonradiative_capture_eV": null, "emission_peak_if_radiative_eV": null, "emission_width_at_300_K_eV": null}}}}, "agreement": "The functionals r²SCAN+rVV10, HSE06 and DD-RSH-CAM agree that this defect can turn positive (a donor level) or negative (an acceptor level), but not on its charges: in r²SCAN+rVV10 it is stable at a charge of +2, +1, 0 and −1; in HSE06 and DD-RSH-CAM at +3, +1, 0 and −1. A level counts here however deep it is, and needn't dope the crystal. Further charges may be stable in HSE06 and DD-RSH-CAM. Of the levels that can be compared, (+1/0) differs most: r²SCAN+rVV10, HSE06 and DD-RSH-CAM put it 44%, 50% and 50% of the way up their gaps, and differ by 6% of the gap. These results aren't independent: the hybrids start from r²SCAN+rVV10's structures and spins, or from each other's, and try no other charge, and r²SCAN+rVV10 takes HSE06's band edges.", "formation_energy_from_the_elements_in_mid_gap": {"about": "The guest comes from its element at 0 K, and any atom that it replaces returns to its own, so no compound limits their chemical potentials. The Fermi level is in the middle of HSE06's gap, and each method has its own lowest charge there. The elements have r²SCAN's structures and magnetic orders in each method, but for weak moments and moves worth under 0.05 eV, and any change that r²SCAN found in a larger supercell is added in each. Unless it's noted otherwise, the r²SCAN and rev-vdW-DF2 values are VASP's, shifted by our DFT code's difference from it on single points in r²SCAN. The HSE06 value comes from the same code and supercells as its levels, with no dispersion forces. The rev-vdW-DF2 value comes from single points in VASP on r²SCAN's structures and spins, at each charge within 0.5 eV of the lowest in r²SCAN. HSE06's and rev-vdW-DF2's formation energies haven't been checked against measurements. The charge in mid-gap is 0 in r²SCAN+rVV10, +1 in HSE06, +1 in rev-vdW-DF2.", "r²SCAN+rVV10": {"program": "VASP, shifted towards our DFT code", "charge": 0, "energy_eV": 5.45}, "HSE06": {"program": "our DFT code", "charge": 1, "energy_eV": 5.77, "by_charge_with_fermi_level_at_valence_band_top_eV": {"+3": 4.67, "+1": 4.99, "0": 5.78, "−1": 7.29}}, "rev-vdW-DF2": {"program": "VASP, shifted towards our DFT code", "charge": 1, "energy_eV": 5.42}, "agreement": {"on_the_sign": "they agree", "spread_eV": 0.35, "spread_as_percent_of_the_mean_size": 6}}, "explaining_quantities": {"about": "These are for the first supercell, and the charges that came out stable, except those whose energy is only an estimate. Each functional relaxes from the last one's structure, and stops once it's predicted to gain under 8 meV more (16 in r²SCAN, after its first step), so distances may be a few hundredths of an Å off its own minimum, or still the last one's. One k-point can split bonds that should be equal, by as much as 6% for a soft centre in a narrow gap, and so a splitting of that size doesn't show a real distortion. A guest's move off its site may be false too. Orbitals are Kohn–Sham ones at the supercell's one k-point, which misses the band edges, and count from that functional's own valence-band top with no correction for the cell's charge, so they aren't transition levels. The nearest atoms needn't all be bonded.", "host_band_edges_on_r²SCAN+rVV10's_structure_with_the_mean_potentials_aligned": {"r²SCAN+rVV10": {"valence_band_top_eV": 0.0, "conduction_band_bottom_eV": 1.18}, "HSE06": {"valence_band_top_eV": -0.25, "conduction_band_bottom_eV": 1.32}}, "host_static_permittivity_in_r²SCAN_principal_values": [10.4, 10.4, 10.4], "r²SCAN+rVV10": {"moments_and_shares": "within VASP's atomic spheres", "by_charge": {"+2": {"nearest_atoms_Å": {"Te": [2.07, 2.07, 3.97], "Cd": [2.16]}, "largest_move_of_a_host_atom_Å": 1.15, "the_cell's_moment_μB": 0, "highest_filled_orbital": {"eV": -0.2, "percent_on_the_guest": 1}, "lowest_empty_orbital": {"eV": 0.6, "percent_on_the_guest": 42}}, "+1": {"nearest_atoms_Å": {"Te": [2.11, 2.11, 3.93], "Cd": [2.15]}, "largest_move_of_a_host_atom_Å": 1.18, "the_cell's_moment_μB": 1, "moment_on_the_guest_μB": 0.43, "highest_filled_orbital": {"eV": 0.07, "percent_on_the_guest": 38}, "lowest_empty_orbital": {"eV": 1.52, "percent_on_the_guest": 10}}, "0": {"is_settled": false, "nearest_atoms_Å": {"Te": [2.03], "Cd": [2.17, 2.23, 3.93]}, "largest_move_of_a_host_atom_Å": 1.08, "the_cell's_moment_μB": 2, "moment_on_the_guest_μB": 0.61, "highest_filled_orbital": {"eV": 0.43, "percent_on_the_guest": 39}, "lowest_empty_orbital": {"eV": 1.26, "percent_on_the_guest": 20}}, "-1": {"nearest_atoms_Å": {"Te": [2.09], "Cd": [2.17, 2.22, 2.28]}, "largest_move_of_a_host_atom_Å": 1.62, "the_cell's_moment_μB": 1, "moment_on_the_guest_μB": 0.17, "highest_filled_orbital": {"eV": 0.58, "percent_on_the_guest": 18}, "lowest_empty_orbital": {"eV": 1.34, "percent_on_the_guest": 17}}}}, "HSE06": {"moments_and_shares": "Hirshfeld's and Voronoi's, in our DFT code", "by_charge": {"+3": {"nearest_atoms_Å": {"Te": [2.1, 2.1, 2.1], "Cd": [3.27]}, "largest_move_of_a_host_atom_Å": 0.6, "the_cell's_moment_μB": 1, "moment_on_the_guest_μB": 0.56, "highest_filled_orbital": {"eV": 0.23, "percent_on_the_guest": 23}, "lowest_empty_orbital": {"eV": 1.67, "percent_on_the_guest": 10}}, "+1": {"nearest_atoms_Å": {"Te": [2.11, 2.11, 3.94], "Cd": [2.15]}, "largest_move_of_a_host_atom_Å": 1.18, "the_cell's_moment_μB": 1, "moment_on_the_guest_μB": 0.65, "highest_filled_orbital": {"eV": 0.04, "percent_on_the_guest": 35}, "lowest_empty_orbital": {"eV": 2.04, "percent_on_the_guest": 8}}, "0": {"nearest_atoms_Å": {"Te": [2.02], "Cd": [2.17, 2.24, 3.91]}, "largest_move_of_a_host_atom_Å": 1.07, "the_cell's_moment_μB": 2, "moment_on_the_guest_μB": 0.96, "highest_filled_orbital": {"eV": 0.34, "percent_on_the_guest": 37}, "lowest_empty_orbital": {"eV": 1.71, "percent_on_the_guest": 23}}, "-1": {"nearest_atoms_Å": {"Te": [2.08], "Cd": [2.17, 2.21, 2.28]}, "largest_move_of_a_host_atom_Å": 1.64, "the_cell's_moment_μB": 1, "moment_on_the_guest_μB": 0.25, "highest_filled_orbital": {"eV": 0.58, "percent_on_the_guest": 20}, "lowest_empty_orbital": {"eV": 1.82, "percent_on_the_guest": 19}}}}, "DD-RSH-CAM": {"moments_and_shares": "Hirshfeld's and Voronoi's, in our DFT code", "by_charge": {"+3": {"nearest_atoms_Å": {"Te": [2.1, 2.1, 2.1], "Cd": [3.27]}, "largest_move_of_a_host_atom_Å": 0.59, "the_cell's_moment_μB": 1, "moment_on_the_guest_μB": 0.59, "highest_filled_orbital": {"eV": 0.16, "percent_on_the_guest": 19}, "lowest_empty_orbital": {"eV": 1.84, "percent_on_the_guest": 10}}, "+1": {"nearest_atoms_Å": {"Te": [2.11, 2.11, 3.93], "Cd": [2.15]}, "largest_move_of_a_host_atom_Å": 1.21, "the_cell's_moment_μB": 1, "moment_on_the_guest_μB": 0.68, "highest_filled_orbital": {"eV": -0.03, "percent_on_the_guest": 31}, "lowest_empty_orbital": {"eV": 2.36, "percent_on_the_guest": 8}}, "0": {"nearest_atoms_Å": {"Te": [2.03], "Cd": [2.18, 2.24, 3.91]}, "largest_move_of_a_host_atom_Å": 1.07, "the_cell's_moment_μB": 2, "moment_on_the_guest_μB": 1.01, "highest_filled_orbital": {"eV": 0.3, "percent_on_the_guest": 24}, "lowest_empty_orbital": {"eV": 2.11, "percent_on_the_guest": 24}}, "-1": {"nearest_atoms_Å": {"Te": [2.08], "Cd": [2.17, 2.21, 2.29]}, "largest_move_of_a_host_atom_Å": 1.64, "the_cell's_moment_μB": 1, "moment_on_the_guest_μB": 0.28, "highest_filled_orbital": {"eV": 0.68, "percent_on_the_guest": 20}, "lowest_empty_orbital": {"eV": 2.18, "percent_on_the_guest": 19}}}}}, "structure": {"host": {"relaxed_in": "r²SCAN+rVV10", "relaxed_by": "our DFT code", "cell": {"a": 6.517}, "sites": [["Cd", "4a", 0, 0, 0], ["Te", "4c", 0.25, 0.25, 0.25]], "starting_structure": "a measured one from the Crystallography Open Database"}, "defect_in_r²SCAN+rVV10": {"supercell_vectors_Å": [[9.775, 0.0, -9.775], [0.0, 9.775, -9.775], [9.775, 9.775, 0.0]], "the_16_nearest_atoms_from_the_guest_by_charge_Å": {"+2": [["Te", 1.32, 0.91, 1.32], ["Te", -1.31, 0.94, -1.3], ["Cd", 0.0, -2.16, 0.0], ["Te", -1.79, -3.04, 1.82], ["Te", 1.82, -3.05, -1.79], ["Cd", -3.32, 2.47, 0.26], ["Cd", 0.26, 2.47, -3.32], ["Cd", 3.33, 2.46, -0.23], ["Cd", -0.23, 2.46, 3.34], ["Cd", -3.07, -0.94, -3.07], ["Cd", 3.12, -0.96, 3.12], ["Cd", -3.22, -1.05, 3.25], ["Cd", 3.25, -1.05, -3.22], ["Te", 1.7, 4.15, -1.68], ["Te", -1.68, 4.15, 1.71], ["Te", 1.65, 0.59, -4.83]], "+1": [["Te", -1.25, -0.95, 1.41], ["Te", 1.41, -0.95, -1.25], ["Cd", -0.01, 2.15, -0.01], ["Te", 1.84, 2.96, 1.83], ["Cd", -3.17, -2.43, -0.09], ["Cd", -0.09, -2.43, -3.17], ["Te", -1.8, 3.07, -1.83], ["Cd", 0.3, -2.43, 3.31], ["Cd", 3.33, -2.42, 0.28], ["Cd", 3.11, 0.88, -2.96], ["Cd", -2.97, 0.88, 3.13], ["Cd", -3.17, 1.02, -3.19], ["Cd", 3.28, 1.02, 3.28], ["Te", -1.62, -4.19, -1.63], ["Te", 1.79, -4.22, 1.78], ["Te", -4.74, -0.67, -1.59]], "0, not settled": [["Te", 1.99, -0.27, -0.34], ["Cd", -0.76, 1.44, 1.43], ["Cd", -0.83, -1.45, -1.48], ["Cd", 2.95, -1.83, 1.84], ["Te", -2.29, -0.05, 3.24], ["Te", -2.27, 3.26, -0.07], ["Te", -2.32, -3.26, 0.05], ["Cd", 2.98, 1.91, -1.88], ["Te", -2.31, 0.08, -3.31], ["Te", 0.88, 3.14, 3.1], ["Te", 0.88, -3.15, -3.18], ["Cd", -3.98, -1.63, 1.66], ["Cd", -3.96, 1.72, -1.69], ["Te", 0.99, -3.23, 3.25], ["Te", 0.99, 3.28, -3.26], ["Cd", -0.62, -4.86, 1.6]], "-1": [["Te", 0.27, 1.46, -1.48], ["Cd", 1.69, -1.01, 0.89], ["Cd", -1.24, 1.28, 1.32], ["Cd", -1.14, -1.28, -1.5], ["Te", 0.38, -2.76, 2.79], ["Te", -2.9, -3.0, -0.19], ["Cd", 2.67, 2.27, -2.46], ["Te", -3.01, 0.15, 3.1], ["Te", 0.26, 3.39, 2.79], ["Te", -2.76, 3.44, -0.21], ["Te", 3.56, 0.27, 2.74], ["Te", -2.78, 0.2, -3.55], ["Te", 0.34, -2.88, -3.48], ["Te", 3.61, -2.84, -0.33], ["Cd", -1.2, -4.62, 1.41], ["Cd", -4.62, -1.4, 1.39]]}}}, "notes": {"on all the methods": ["Charges from +4 to −2 were calculated, in a supercell of 54 atoms whose images lie 13.8 Å apart. There, at one mean-value k-point, away from Γ, VASP relaxed 230 defect structures with PBEsol, and then, with r²SCAN+rVV10, the best at each charge that the defect held. A relaxation stops, often at its first step in the second functional, once it is predicted to gain under 4 meV more in the first or 8 meV in the second (16 after its first step), and that gain is counted. One that runs out of steps may have up to 50 meV left. The size correction (after Kumagai and Oba) uses a static permittivity of 10.4. Of the structures in PBEsol, 160 began from random places, at charges of +4, +3, +2, +1, 0, −1 and −2, and 36 of these came to no usable end. An earlier best structure at each such charge was also relaxed further in PBEsol, towards a tolerance of 0.2 meV. Where PBEsol left other forms near the best there, the lowest few were relaxed in r²SCAN+rVV10 too. Last, six in PBEsol began from the best structure of a nearby charge. That stage, with its finds carried to nearby charges, lowered the first supercell's own state by 0.13 eV at +1, 0.06 eV at 0, 0.13 eV at −1 and 0.35 eV at −2. Since the first supercell's size can decide between close structures, three more of them, at charges of +2 and −1, were relaxed in r²SCAN+rVV10 in a larger one too. No clearly lower state came of that.", "Only its likeliest places and some random ones were calculated, so a lower one may have been missed.", "A guest that takes a host atom's site, and leaves that atom between the others, can count as this defect too, but the search often misses such forms. The values aren't compared with those of the two as separate defects, which may cost less.", "Only the nearest neighbours are listed, so longer bonds may be left out.", "Every value leaves out spin–orbit coupling, which in r²SCAN+rVV10 narrows the host's gap by 0.26 eV (22%).", "The host was relaxed with its symmetry kept. On a coarser k-mesh that both codes took, VASP's gap with the supercell's PAW files differs from our DFT code's in HSE06 by −0.092 eV (−5.8%), and in DD-RSH-CAM by −0.060 eV (−3.1%). The conduction-band bottom is set by our DFT code's gap, so depths below it from VASP's cells would change by as much against VASP's own.", "DD-RSH-CAM's share of exact exchange comes from the electronic permittivity in r²SCAN, and wasn't made self-consistent. Fitted to the screening in the random-phase approximation on r²SCAN's bands, its inverse range is 1.14 Å⁻¹.", "The search can still miss a lower structure. In 91 settled defects of a random sample, twelve further random starting structures at each charge that they held lowered the least energy at some Fermi level by over 0.1 eV in 11, in r²SCAN's first supercell. The median of those falls was 0.4 eV (17% of the gap), and the largest 1.9 eV. Counting unstable charges too, 27 of 424 states fell by over 0.1 eV. This record's search had one more round than was tested there, and how often that still misses a structure wasn't measured.", "At a charge of +1, 0, −1 and −2, the search's last stage replaced its earlier state, for a gain of under 0.5 eV. That earlier state could still be the lower in a larger supercell or a hybrid.", "To scale any error here, 0.1 eV is 6.3% of this crystal's gap in HSE06. The tests and other runs of ours that the methods' notes cite mostly used earlier builds of the programs."], "on r²SCAN+rVV10": ["Aligned by the mean electrostatic potential, HSE06's valence-band top lies 0.25 eV below r²SCAN+rVV10's, and its conduction-band bottom 0.15 eV above r²SCAN+rVV10's, whose gap is 1.18 eV with the supercell's settings. Unless it is said below, a deep level stays put while those edges move, so its depth changes by that edge's shift.", "With r²SCAN+rVV10, VASP also relaxed the states that are stable or nearly so in a larger supercell, of 128 atoms whose images lie 18.4 Å apart, and corrected them likewise. That changed their energies by −0.06 eV at +3, 0.00 eV at +2, +0.04 eV at +1, +0.01 eV at 0, +0.07 eV at −1 and +0.12 eV at −2. In that cell they and the perfect crystal were last relaxed with four k-points in place of one, which by itself changed their energies by up to 0.07 eV. The results include those changes, while the structures and the relaxation that follows a capture are the first cell's. Any other charge takes the change of the nearest one that was repeated. Counting from the valence-band top, the first cell alone gave (+2/+1) at 0.08 eV; (+1/0) at 0.72 eV; (0/−1) at 1.39 eV.", "At a charge of +2, it has 2 Te at 2.07 Å and 1 Cd at 2.16 Å, and one Cd atom has moved 1.2 Å away from it. At a charge of +1, with one unpaired electron and 80% of the atoms' spin on one C, it has 2 Te at 2.11 Å and 1 Cd at 2.15 Å, and one Cd atom has moved 1.2 Å away from it. At a charge of 0, with two unpaired electrons and 55% of the atoms' spin on one C, it has 1 Te at 2.03 Å and 2 Cd at 2.17 to 2.23 Å, and one Te atom has moved 1.1 Å away from it. At a charge of −1, with one unpaired electron and 72% of the atoms' spin on one Te and one C, it has 1 Te at 2.09 Å and 3 Cd at 2.17 to 2.28 Å, and one Te atom has moved 1.6 Å away from it.", "At a charge of −2 it or the atoms near it can rearrange, but the best such structure that was found misses being stable by 0.14 eV where it comes nearest: it has 1 Te at 2.14 Å and 3 Cd at 2.16 to 2.19 Å, and one Te atom has moved 1.9 Å away from it.", "At a charge of +1 the defect can capture an electron from the conduction-band bottom, which frees 0.88 eV. The atoms then rearrange, by 21.4 amu^½ Å in mass-weighted distance, and give 1.06 eV to phonons, which is more than that, so it gives off no light. Of that relaxation, 0.06 eV is the correction for the cell's size, mostly for the ions' polarisation beyond it. The motion and its forces are only those within the cell. An atom moves by 1.5 Å or more, even to the nearest copy of the final structure. Any error in HSE06's gap passes into these energies. So this capture's relaxation probably includes a step from one well to another, which one pair of parabolas doesn't describe, and no phonon energy, Huang–Rhys factor, barrier or width is given. The two charges' structures weren't found in matching places and orientations, and copies that are alike in the crystal can differ in energy in this supercell at its one k-point. So the final state was relaxed again from its copy nearest the initial structure, and ended 0.06 eV higher. The relaxation above is to the state as first found, and is unsure by at least that difference, which is 6% of it. With the atoms held, the captured electron's level lies near its band as the supercell's own run has that, which needn't be at the edge from which these energies count. So it may be mixed with that band's states, which would weaken the forces, and the phonons' energy, the Huang–Rhys factor and any emission's width aren't settled. In our tests of an earlier version of this method in GaN, emission peaks were 0.15 to 0.9 eV too low, or 4 to 26% of its gap. This capture's relaxation rests on one k-point in the first supercell, and has no usable check on more. ", "The spin isn't settled, since in the first supercell, with no unpaired electrons the charge of 0 lies only about 0.12 eV higher than with two. That near the valence-band top, and at so high a charge, (+2/+1) may not lie in the gap at all, given the error of the correction for the cell's size.", "At a charge of +4 and +3, where it isn't stable, the last carriers may be the band's own, which only so small a cell holds near the defect. The size correction reaches 2.1 eV in the first supercell, so the energy at a charge of +4 is less sure. The level (+2/+1) lies inside r²SCAN's own valence band, and would leave the gap if it moved with that edge to HSE06's. The level (0/−1) lies inside r²SCAN's own conduction band, and would leave the gap if it moved with that edge to HSE06's.", "The chemical potentials rest on energies at 0 K in r²SCAN+rVV10, by our DFT code, of the elements, the host and any competing phases, each relaxed within its symmetry and searched for lower magnetic states in small cells. Those phases were picked from lists of known and predicted crystals by earlier calculations and learned potentials' estimates, so one may have been missed. Unmeasured cells that seem to be only the host with a little of the guest weren't counted."], "on HSE06": ["Our DFT code then relaxed the perfect cell and eight of the defect's structures in HSE06, on the same lattice but without dispersion forces. The perfect cell's atoms hardly moved. The valence-band top is the perfect cell's highest level, moved by HSE06's step from its k-point to the true top, and the gap of 1.6 eV is HSE06's by our DFT code.", "At each structure's end our DFT code searched for a lower electronic state, with the net spin free. The atoms were held in that search, so it can miss a state that is lower only once they have moved. For the states that count it found none more than 0.03 eV lower.", "With r²SCAN+rVV10, VASP also relaxed the states that are stable or nearly so in a larger supercell, of 128 atoms whose images lie 18.4 Å apart, and corrected them likewise. That changed their energies by −0.06 eV at +3, 0.00 eV at +2, +0.04 eV at +1, +0.01 eV at 0, +0.07 eV at −1 and +0.12 eV at −2. In that cell they and the perfect crystal were last relaxed with four k-points in place of one, which by itself changed their energies by up to 0.07 eV. HSE06 wasn't run in that cell, and its energies at those charges are given the same changes. Any other charge takes the change of the nearest one that was repeated.", "As the Fermi level rises through the gap, the defect's charge goes from +3 to +1, then 0, then −1. (+3/+1) lies 0.16 eV above the valence-band top and 1.42 eV below the conduction-band bottom. It takes more than one electron at once, but there the charge +2 lies 0.07 eV higher, so near that a negative U isn't shown. (+1/0) lies 0.79 eV above the valence-band top and 0.79 eV below the conduction-band bottom. (0/−1) lies 1.51 eV above the valence-band top and 0.06 eV below the conduction-band bottom.", "Counting from the valence-band top, the study from r²SCAN+rVV10's energies, in the same gap, has (+2/+1) at 0.11 eV; (+1/0) at 0.69 eV; (0/−1) at 1.46 eV.", "At a charge of +3, with one unpaired electron and 56% of the atoms' spin on one C, it has 3 Te at 2.10 Å. At a charge of +1, with one unpaired electron and 65% of the atoms' spin on one C, it has 2 Te at 2.11 Å and 1 Cd at 2.15 Å, and one Cd atom has moved 1.2 Å away from it. At a charge of 0, with two unpaired electrons and 71% of the atoms' spin on one C and one Te, it has 1 Te at 2.02 Å and 2 Cd at 2.17 to 2.24 Å, and one Te atom has moved 1.1 Å away from it. At a charge of −1, with one unpaired electron and 68% of the atoms' spin on one Te and one C, it has 1 Te at 2.08 Å and 3 Cd at 2.17 to 2.28 Å, and one Te atom has moved 1.6 Å away from it.", "At a charge of −2 it can rearrange, but the best such structure that was found misses being stable by 0.24 eV where it comes nearest: it has 1 Te at 2.14 Å and 3 Cd at 2.18 Å, and one Te atom has moved 2.0 Å away from it.", "The defect's own relaxation in HSE06 gained 0.02 eV at +4, 0.01 eV at +3, 0.01 eV at +2, 0.01 eV at +1, 0.01 eV at 0, 0.02 eV at −1 and 0.02 eV at −2.", "At a charge of 0 the defect can capture a hole from the valence-band top, which frees 0.79 eV. The atoms then rearrange, by 21.2 amu^½ Å in mass-weighted distance, and give 0.60 eV to phonons, so the emission peaks at 0.19 eV. Of that relaxation, 0.08 eV is the correction for the cell's size, mostly for the ions' polarisation beyond it. The motion and its forces are only those within the cell. An atom moves by 1.5 Å or more, even to the nearest copy of the final structure. Any error in HSE06's gap passes into these energies. The two charges' structures weren't found in matching places and orientations, and copies that are alike in the crystal can differ in energy in this supercell at its one k-point. So the final state was relaxed again from its copy nearest the initial structure, and ended 0.06 eV higher. The relaxation above is to the state as first found, and is unsure by at least that difference, which is 9% of it. One pair of parabolas doesn't describe so long a move, so the phonons' energy, the Huang–Rhys factor and the barrier can't be trusted. By these energies so much of what the capture frees goes to phonons that it would hardly give light, so its peak and width are only for information. This hybrid's light, as it's calculated here, wasn't checked against measurement.", "That near the valence-band top, and at so high a charge, (+3/+1) may not lie in the gap at all, given the error of the correction for the cell's size.", "The level (0/−1) lies so near the conduction-band bottom that the charge −1 may not be stable.", "The search can miss holes that are trapped on separate anions, and the hybrid was given a further start for them only where its notes say so, on one choice of atoms. So a state with several holes may lie lower than any here, by some tenths of an eV or more, which would move or add levels on the valence band's side."], "on DD-RSH-CAM": ["Our DFT code then relaxed the perfect cell and eight of the defect's structures in DD-RSH-CAM, on the same lattice but without dispersion forces. The perfect cell's atoms hardly moved. The valence-band top is the perfect cell's highest level, moved by DD-RSH-CAM's step from its k-point to the true top, and the gap of 2.0 eV is DD-RSH-CAM's by our DFT code. DD-RSH-CAM's share of exact exchange falls from 100% at short range to 13% at long range, which is the inverse of the crystal's electronic permittivity, and is half way between at 0.4 Å.", "At each structure's end our DFT code searched for a lower electronic state, with the net spin free. The atoms were held in that search, so it can miss a state that is lower only once they have moved. For the states that count it found none more than 0.03 eV lower.", "With r²SCAN+rVV10, VASP also relaxed the states that are stable or nearly so in a larger supercell, of 128 atoms whose images lie 18.4 Å apart, and corrected them likewise. That changed their energies by −0.06 eV at +3, 0.00 eV at +2, +0.04 eV at +1, +0.01 eV at 0, +0.07 eV at −1 and +0.12 eV at −2. In that cell they and the perfect crystal were last relaxed with four k-points in place of one, which by itself changed their energies by up to 0.07 eV. DD-RSH-CAM wasn't run in that cell, and its energies at those charges are given the same changes. Any other charge takes the change of the nearest one that was repeated.", "As the Fermi level rises through the gap, the defect's charge goes from +3 to +1, then 0, then −1. (+3/+1) lies 0.27 eV above the valence-band top and 1.69 eV below the conduction-band bottom. It takes more than one electron at once, but there the charge +2 lies 0.09 eV higher, so near that a negative U isn't shown. (+1/0) lies 0.98 eV above the valence-band top and 0.99 eV below the conduction-band bottom. (0/−1) lies 1.76 eV above the valence-band top and 0.20 eV below the conduction-band bottom.", "Counting from the valence-band top, the study from r²SCAN+rVV10's energies, in HSE06's gap of 1.6 eV, has (+2/+1) at 0.11 eV; (+1/0) at 0.69 eV; (0/−1) at 1.46 eV. That puts (+2/+1) 1.46 eV, (+1/0) 0.88 eV and (0/−1) 0.12 eV below HSE06's conduction-band bottom.", "At a charge of +3, with one unpaired electron and 59% of the atoms' spin on one C, it has 3 Te at 2.10 Å. At a charge of +1, with one unpaired electron and 68% of the atoms' spin on one C, it has 2 Te at 2.11 Å and 1 Cd at 2.15 Å, and one Cd atom has moved 1.2 Å away from it. At a charge of 0, with two unpaired electrons and 73% of the atoms' spin on one C and one Te, it has 1 Te at 2.03 Å and 2 Cd at 2.18 to 2.24 Å, and one Te atom has moved 1.1 Å away from it. At a charge of −1, with one unpaired electron and 70% of the atoms' spin on one Te and one C, it has 1 Te at 2.08 Å and 3 Cd at 2.17 to 2.29 Å, and one Te atom has moved 1.6 Å away from it.", "At a charge of −2 it can rearrange, but the best such structure that was found misses being stable by 0.03 eV where it comes nearest: it has 1 Te at 2.13 Å and 3 Cd at 2.18 Å, and one Te atom has moved 1.9 Å away from it.", "The defect's own relaxation in DD-RSH-CAM gained 0.02 eV at +4, 0.01 eV at +3, 0.01 eV at +2, 0.01 eV at +1, 0.01 eV at 0, 0.02 eV at −1 and 0.02 eV at −2.", "At a charge of +1 the defect can capture an electron from the conduction-band bottom, which frees 0.99 eV. The atoms then rearrange, by 21.5 amu^½ Å in mass-weighted distance, and give 1.11 eV to phonons, which is more than that, so it gives off no light. Of that relaxation, 0.06 eV is the correction for the cell's size, mostly for the ions' polarisation beyond it. The motion and its forces are only those within the cell. An atom moves by 1.5 Å or more, even to the nearest copy of the final structure. Any error in DD-RSH-CAM's gap passes into these energies. So this capture's relaxation probably includes a step from one well to another, which one pair of parabolas doesn't describe, and no phonon energy, Huang–Rhys factor, barrier or width is given. The two charges' structures weren't found in matching places and orientations, and copies that are alike in the crystal can differ in energy in this supercell at its one k-point. So the final state was relaxed again from its copy nearest the initial structure, and ended 0.07 eV higher. The relaxation above is to the state as first found, and is unsure by at least that difference, which is 6% of it. This hybrid's light, as it's calculated here, wasn't checked against measurement. This capture's relaxation rests on one k-point in the first supercell, and has no usable check on more. ", "That near the valence-band top, and at so high a charge, (+3/+1) may not lie in the gap at all, given the error of the correction for the cell's size.", "The search can miss holes that are trapped on separate anions, and the hybrid was given a further start for them only where its notes say so, on one choice of atoms. So a state with several holes may lie lower than any here, by some tenths of an eV or more, which would move or add levels on the valence band's side."]}, "run_times": ["HSE06 single point, with a search for lower states, in our DFT code, 2 runs (54 to 55 atoms): 761 to 811 s each on 8 vCPUs (AMD EPYC, Intel Xeon).", "HSE06 relaxation, with a search for lower states, in our DFT code, 10 runs (54 to 55 atoms): 319 to 3,310 s each on 8 vCPUs (AMD EPYC, Intel Xeon).", "HSE06 band edges of the host in our DFT code (2 atoms): 11 s on 16 vCPUs (AMD EPYC).", "DD-RSH-CAM single point, with a search for lower states, in our DFT code, 2 runs (54 to 55 atoms): 797 to 987 s each on 8 vCPUs (AMD EPYC).", "DD-RSH-CAM relaxation, with a search for lower states, in our DFT code, 10 runs (54 to 55 atoms): 677 to 2,235 s each on 8 vCPUs (AMD EPYC, Intel Xeon).", "DD-RSH-CAM band edges of the host in our DFT code (2 atoms): 12 s on 16 vCPUs (AMD EPYC).", "HSE06 single point of a reference in our DFT code (4 atoms): 16 s on 8 vCPUs (AMD EPYC).", "r²SCAN+rVV10 single point, with a search for lower states, in our DFT code, 5 runs (54 to 55 atoms): 69 to 260 s each on 8 vCPUs (AMD EPYC, Intel Xeon).", "r²SCAN+rVV10 single point of a reference in our DFT code (4 atoms): 4 s on 8 vCPUs (AMD EPYC).", "G₀W₀ of the host in our DFT code (2 atoms): 11 s on 16 vCPUs (AMD EPYC).", "G₀W₀ of a doped supercell in our DFT code (55 atoms): 126 s on 16 vCPUs (AMD EPYC)."]}